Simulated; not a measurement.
{"formula": "Mg3WN4", "space_group": "Pmn2_1", "property": "point defect", "of": {"defect": "C on N's site", "site": ["N", "4b", 0.2308, 0.6772, 0.5986]}, "method": {"name": "r²SCAN supercell at one k-point, searched from several starting structures in PBEsol, corrected for its size, and set against HSE06's band edges", "program": "VASP 6.6.1, with our DFT code for the band edges and the permittivity, and pydefect 0.10.1 for the correction", "known_error": "Twenty-four acceptors' levels were 0.26 eV from measured ones on average, and mostly too deep, and localised holes were up to 0.8 eV too deep; formation energies were 0.5 eV off for Schottky and Frenkel pairs, nearly all in halides, and a like calculation of neutral oxygen vacancies was 0.8 eV off."}, "notes": ["Each charge's spin was chosen at a k-point that splits degenerate levels, and in PBEsol unless another came close there, so a higher one may be the true one. Only the nearest neighbours are listed, so longer bonds may be left out. HSE06 often makes so wide a gap too narrow, by a few tenths of an eV or, in the widest, by over 2 eV, so levels may lie further from one edge or both than is given, and one just inside the true gap may be missed. The edges' error also passes into the formation energies of charged states, and of those with a shallow or localised carrier.", "The remaining notes are on the crystal's structure and ground state.", "The gap in r²SCAN is typically 20 to 30% too narrow, by our tests."], "caution": "Some of these results are doubtful; see the notes after them.", "structure": {"cell": {"a": 6.734, "b": 5.821, "c": 5.243}, "sites": [["Mg", "2a", 0, 0.1622, 0], ["Mg", "4b", 0.2477, 0.3312, 0.4994], ["W", "2a", 0, 0.8295, 0.4911], ["N", "2a", 0, 0.1361, 0.5978], ["N", "2a", 0, 0.8271, 0.1378], ["N", "4b", 0.2308, 0.6772, 0.5986]], "relaxed_in": "r²SCAN", "starting_structure": "a calculated one from the Open Quantum Materials Database"}, "values": {"host_band_gap_eV": 4.83, "stable_charges": [1, 0, -1], "transition_levels": [{"charges": "+1/0", "above_valence_band_eV": null, "below_conduction_band_eV": null}, {"charges": "0/-1", "above_valence_band_eV": 1.81, "below_conduction_band_eV": 3.01, "kind": "hole localised at the defect"}], "formation_energy_with_fermi_level_at_valence_band_top_eV": {"+1": 1.47, "0": 2.38, "-1": 4.2}, "formation_energy_with_fermi_level_in_mid_gap_eV": 1.79, "growth_for_these_energies": {"favours_the_defect": "most", "chemical_potentials_from_elements_at_0_K_eV": {"C": 0.0, "N": -1.82}, "in_equilibrium_with": ["elemental C", "solid Mg₃N₂ from the Materials Project", "solid WC from the Materials Project"]}, "unpaired_electrons": {"+1": 2, "0": 1, "-1": 0}}, "ground_state": {"method": "r²SCAN", "program": "our DFT code", "energy_above_hull_meV_per_atom": 0, "magnetic_order": "none"}, "notes_on_the_results": {"notes": ["Charges from +1 to −1 were calculated, in a supercell of 64 atoms whose images lie 10.3 Å apart. There, at one mean-value k-point, away from Γ, VASP relaxed eleven defect structures with PBEsol, and then, with r²SCAN, the best at each charge that the defect held. A relaxation stops, often at its first step in the second functional, once it is predicted to gain under 4 meV more in the first or 8 meV in the second, and that gain is counted. One that runs out of steps may have up to 50 meV left. The size correction (after Kumagai and Oba) uses a static permittivity of 8.0 to 9.9 by axis. Of three sites it is on the one that is lowest at a charge of −1, by 0.02 and 0.20 eV in PBEsol. Its other charges were started only there, and on another site its levels may differ.", "Aligned by the mean electrostatic potential, HSE06's valence-band top lies 0.54 eV below r²SCAN's, and its conduction-band bottom 0.21 eV above r²SCAN's, whose gap is 4.07 eV with the supercell's settings. These values leave out spin–orbit coupling, which narrows the ground state's gap by 0.06 eV. Unless it is said below, a deep level stays put while those edges move, so its depth changes by that edge's shift.", "The level (+1/0) isn't settled, since if the localised hole comes out too deep, it comes out too near the valence band. The crossing (+1/−1) doesn't depend on that, and lies 1.37 eV above the valence-band top. At the level (0/−1) the hole is localised on and around one C (one with 3 Mg and 1 W neighbours). Its energy is taken from the orbital that it empties, in the distorted cell with that orbital filled, since r²SCAN would spread it out, and moves with the valence-band top from r²SCAN to HSE06. In our tests holes that spread this far over their neighbours came out 0.2 to 0.3 eV too deep in a cell of the usual size.", "At a charge of −1, it has 1 W at 1.89 Å and 3 Mg at 2.11 to 2.15 Å, where N had 1 W at 1.88 Å and 3 Mg at 2.10 Å. At a charge of +1, with two unpaired electrons and 49% of the atoms' spin on one C, it has 1 W at 2.01 Å and 3 Mg at 2.24 to 2.29 Å, where N had 1 W at 1.88 Å and 3 Mg at 2.10 Å. At a charge of 0 the defect has the localised hole. 38% of its orbital is on one C, with 18% on one N and 11% on one W nearby. The C's bond to W, of 1.89 Å, lengthens by 0.04 Å, and its 3 bonds to Mg, of 2.11 to 2.15 Å, lengthen by between 0.04 and 0.09 Å.", "The following capture's numbers are only for information, and aren't settled, since the carrier is loosely trapped, and in GaN such a one's emission came out 0.8 eV too low. At a charge of 0 the defect can capture an electron from the conduction-band bottom, which frees 3.01 eV. The atoms then move, by 1.3 amu^½ Å in mass-weighted distance, and give 0.51 eV to phonons, so the emission peaks at 2.50 eV. Of that relaxation, 0.22 eV is the correction for the cell's size, mostly for the ions' polarisation beyond it. The motion and its forces are only those within the cell. By the forces that set off that motion, the phonons' mean energy is 72 meV, and so the Huang–Rhys factor is 7.1. That makes the band 0.45 eV wide at half its height in the cold, and 0.48 eV at 300 K. The two states' parabolas cross 3.1 eV up, which is the classical barrier to capture without light. Any error in HSE06's gap passes into these energies.", "These numbers aren't settled, and are only for information. Counted from the valence-band top, the runs put the level (+1/0) at 0.92 eV.", "N₂ is taken as no richer than at 1000 K and 1 bar, and all else is at 0 K. With the Fermi level less than 0.63 eV below the conduction-band bottom its energy is below zero, so it would form until it had pushed the Fermi level back."]}, "run_times": {"this_property": ["Our DFT code, r²SCAN single point (16 atoms, 48 k-points): 9 s on 4 vCPUs (Intel Xeon 6975P-C).", "Our DFT code, HSE06 single point with band energies (16 atoms, 36 k-points, bands at 8 k-points): 68 s on 16 vCPUs (AMD EPYC).", "Our DFT code, r²SCAN single point with band energies (16 atoms, 108 k-points, bands at 4 k-points): 16 s on 4 vCPUs (Intel Xeon 6975P-C).", "Our DFT code, r²SCAN DFPT Γ-point phonons, permittivity and Born charges with their ground state (16 atoms, 48 k-points, further k-points of its own for the field's response): 95 s on 4 vCPUs (Intel Xeon Platinum 8488C).", "pydefect, finite-size charge corrections, 17 runs: 2 to 4 s each on 4 vCPUs, summing to 45 s.", "Its runs, timed or not, include those on the perfect crystal, and any on an element, but not those behind its hull of competing phases."]}}